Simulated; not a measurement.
{"formula": "Y2Cu4InGa3", "space_group": "P-4m2", "property": "relaxed structure and formation energy", "method": {"name": "r²SCAN", "program": "dft", "known_error": "On alloys and other crystals with few anions or none in our tests, it missed measured formation enthalpies by 0.05 eV per atom and volumes by 1.5% on average. Its competing phases and elements may have used any of our builds. Put on one zero, their energies agreed within 0.13 meV per atom in nine of ten, but about one magnetic run in fifty ended in another state."}, "notes": ["A learned potential took the relaxation's first steps, and DFT finished it. No distortion of lower symmetry was looked for, except any that an order of spins or orbitals brings, so the crystal may be unstable against one.", "The hull is built from a list of measured and predicted phases of these elements, in the same method. Most of those were relaxed by a learned potential and then loosely by DFT, which in a few left the potential's cell as it was.", "In our tests the cohesive energies of 22 transition metals missed by 0.4 eV per atom on average, and a compound carries its elements' errors in proportion.", "The states at the Fermi level are averaged over about 0.1 eV.", "A label such as Cu1 counts that element's sites, in the structure's order.", "The formation energy is relative to hcp Y (ferromagnetic in r²SCAN, unlike the real metal; the moments lower that metal by about 40 meV per Y atom), fcc Cu, tetragonal In and α-Ga.", "Our list of phases has no other structure of this formula, so none was compared."], "values": {"formation_energy_eV_per_atom": -0.443, "energy_above_hull_meV_per_atom": 24, "cohesive_energy_eV_per_atom": 3.92, "band_gap_eV": 0.0, "states_at_fermi_level_per_eV_per_atom": 0.42, "unenhanced_sommerfeld_coefficient_mJ_per_K2_per_mol_of_atoms": 0.99, "density_g_per_cm3": 7.14, "volume_Å3_per_atom": 17.58, "magnetic_order": "none", "dimensions_of_bonding": 3, "is_polar": false, "nearest_neighbours_Å": {"Cu–Ga": 2.35, "Cu–In": 2.56, "Y–Ga": 3.15}, "neighbours": {"Y": "6 Ga (4 at 3.15 and 2 at 3.40 Å), 8 Cu at 3.17 Å and 2 In at 3.40 Å", "Cu1 and Cu2": "4 Ga at 2.42 Å, 4 Cu at 2.94 Å and 4 Y at 3.17 Å [distorted cuboctahedron]", "Cu3": "3 Ga (1 at 2.35 and 2 at 2.56 Å), 2 In at 2.56 Å and 4 Y at 3.17 Å", "In": "4 Cu at 2.56 Å, 4 Ga at 2.94 Å and 4 Y at 3.40 Å [distorted cuboctahedron]", "Ga1": "4 Cu at 2.56 Å, 4 In at 2.94 Å and 4 Y at 3.40 Å [distorted cuboctahedron]", "Ga2": "5 Cu (1 at 2.35 and 4 at 2.42 Å) and 4 Y at 3.15 Å"}, "shortest_distances_of_other_pairs_Å": {"Ga–Ga": 3.86}, "lowest_mixture_of_other_formulas": [{"formula": "Y2Cu3Ga5", "space_group": "Ibam", "share_of_atoms": 0.5, "formation_energy_eV_per_atom": -0.536, "structure_is_from": "Alexandria"}, {"formula": "YCu4In", "space_group": "F-43m", "share_of_atoms": 0.375, "formation_energy_eV_per_atom": -0.304, "structure_is_from": "the Materials Project"}, {"formula": "YGa2", "space_group": "P6/mmm", "share_of_atoms": 0.075, "formation_energy_eV_per_atom": -0.773, "structure_is_from": "the Materials Project"}, {"formula": "YIn3", "space_group": "Pm-3m", "share_of_atoms": 0.05, "formation_energy_eV_per_atom": -0.528, "structure_is_from": "the Materials Project"}], "energy_above_that_mixture_meV_per_atom": 24}, "structure": {"cell": {"a": 4.152, "c": 10.197}, "sites": [["Y", "2g", 0, 0.5, 0.2354], ["Cu", "1a", 0, 0, 0], ["Cu", "1b", 0.5, 0.5, 0], ["Cu", "2g", 0, 0.5, 0.6469], ["In", "1c", 0.5, 0.5, 0.5], ["Ga", "1d", 0, 0, 0.5], ["Ga", "2g", 0, 0.5, 0.8772]], "relaxed_in": "r²SCAN", "before_relaxation": {"source": "a calculated one from the Alexandria database", "space_group": "P-4m2", "cell": {"a": 4.179, "c": 10.352}, "sites": [["Y", "2g", 0, 0.5, 0.2348], ["Cu", "1a", 0, 0, 0], ["Cu", "1b", 0.5, 0.5, 0], ["Cu", "2g", 0, 0.5, 0.6477], ["In", "1c", 0.5, 0.5, 0.5], ["Ga", "1d", 0, 0, 0.5], ["Ga", "2g", 0, 0.5, 0.8758]]}}, "notes_on_the_results": {"notes": ["No lower state came from starting with parallel or opposed spins."]}, "run_times": {"relaxation_and_ground_state": ["The learned potential PET-MAD, first guess at the structure, which DFT may not use (10 atoms): 12 s on 4 vCPUs (AMD EPYC).", "r²SCAN single point, 10 runs: from 13 s (10 atoms, 196 k-points, light settings) to 78 s (20 atoms, 98 k-points, spin-polarised, light settings) on 4 vCPUs (AMD EPYC), summing to 5.2 min.", "r²SCAN single point, 2 runs (20 atoms, 108 k-points, spin-polarised, light settings): 26 to 33 s each on 16 vCPUs (AMD EPYC).", "r²SCAN relaxation, 2 runs (10 atoms): 13 s (256 k-points, 6 steps) and 17 s (486 k-points, 5 steps) on 16 vCPUs (AMD EPYC).", "r²SCAN single point with band energies (10 atoms, 256 k-points, bands at 126 k-points): 11 s on 16 vCPUs (AMD EPYC).", "Together these used 48 vCPU-minutes."]}}